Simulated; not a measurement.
{"formula": "La6SnSb2Te3", "space_group": "C2/m", "property": "relaxed structure and formation energy", "method": {"name": "r²SCAN+rVV10", "program": "dft"}, "notes": ["A learned potential took the relaxation's first steps, and DFT finished it. No distortion of lower symmetry was looked for, except any that an order of spins or orbitals brings, so the crystal may be unstable against one.", "The values with spin–orbit coupling rest on a further run, with no atom moved. All the others leave it out.", "The hull is built from a list of measured and predicted phases of these elements, in the same method. Most of those were relaxed by a learned potential and then loosely by DFT, which in a few left the potential's cell as it was.", "The states at the Fermi level are averaged over about 0.1 eV.", "A label such as La1 counts that element's sites, in the structure's order.", "Our list of phases has no other structure of this formula, so none was compared."], "values": {"formation_energy_eV_per_atom": -1.633, "energy_above_hull_meV_per_atom": 5, "cohesive_energy_eV_per_atom": 5.13, "band_gap_eV": 0.0, "states_at_fermi_level_per_eV_per_atom": 0.38, "unenhanced_sommerfeld_coefficient_mJ_per_K2_per_mol_of_atoms": 0.89, "density_g_per_cm3": 6.32, "volume_Å3_per_atom": 34.53, "magnetic_order": "none", "formation_energy_with_spin_orbit_eV_per_atom": -1.633, "band_gap_with_spin_orbit_eV": 0.0, "states_at_fermi_level_with_spin_orbit_per_eV_per_atom": 0.38, "dimensions_of_bonding": 3, "is_polar": false, "nearest_neighbours_Å": {"La–Sn": 3.19, "La–Sb": 3.22, "La–Te": 3.29}, "neighbours": {"La1": "1 Sn at 3.19 Å, 2 Sb at 3.23 Å and 3 Te at 3.30 Å", "La2": "3 Sb at 3.22 Å and 3 Te at 3.29 Å", "La3": "2 Sn at 3.20 Å, 1 Sb at 3.24 Å and 3 Te (1 at 3.30 and 2 at 3.31 Å)", "Sn": "6 La (2 at 3.19 and 4 at 3.20 Å) [octahedron]", "Sb": "6 La (3 at 3.22, 2 at 3.23 and 1 at 3.24 Å) [octahedron]", "Te1 and Te2": "6 La at 3.29 to 3.31 Å [TeLa₆ octahedron]"}, "lowest_mixture_of_other_formulas": [{"formula": "La3Sb2Te", "space_group": "Immm", "share_of_atoms": 0.5, "formation_energy_eV_per_atom": -1.672, "structure_is_from": "Alexandria"}, {"formula": "La3SnTe2", "space_group": "C2/c", "share_of_atoms": 0.5, "formation_energy_eV_per_atom": -1.605, "structure_is_from": "Alexandria"}], "energy_above_that_mixture_meV_per_atom": 5}, "structure": {"cell": {"a": 20.069, "b": 4.611, "c": 9.199, "beta": 103.2}, "sites": [["La", "4i", 0.1634, 0, 0.0867], ["La", "4i", 0.1684, 0, 0.5786], ["La", "4i", 0.4986, 0, 0.7574], ["Sn", "2a", 0, 0, 0], ["Sb", "4i", 0.3329, 0, 0.6657], ["Te", "2c", 0, 0, 0.5], ["Te", "4i", 0.3325, 0, 0.1671]], "relaxed_in": "r²SCAN+rVV10", "before_relaxation": {"source": "a calculated one from the Alexandria database", "space_group": "C2/m", "cell": {"a": 20.122, "b": 4.624, "c": 9.221, "beta": 103.19}, "sites": [["La", "4i", 0.1639, 0, 0.0867], ["La", "4i", 0.1683, 0, 0.5787], ["La", "4i", 0.4985, 0, 0.7564], ["Sn", "2a", 0, 0, 0], ["Sb", "4i", 0.3328, 0, 0.6659], ["Te", "2c", 0, 0, 0.5], ["Te", "4i", 0.3327, 0, 0.1671]]}}, "notes_on_the_results": {"notes": ["Through its 3 Te, each La shares edges with 3 La, and corners with 9 La (La–Te–La 88 to 180°). That count leaves out Sn and Sb.", "The formation energy is relative to double hcp La, grey Sn, rhombohedral Sb and trigonal Te.", "No lower state came from starting with parallel spins."], "on_the_method": {"known_error": "On compounds with a large volume per atom in our tests, it missed measured formation enthalpies by 0.06 eV per atom and volumes by 1.7% on average. Its competing phases and elements may have used any of our builds. Put on one zero, their energies agreed within 0.13 meV per atom in nine of ten, but about one magnetic run in fifty ended in another state."}}, "run_times": {"relaxation_and_ground_state": ["The learned potential PET-MAD, first guess at the structure, which DFT may not use (12 atoms): 13 s on 4 vCPUs (AMD EPYC).", "r²SCAN+rVV10 single point (12 atoms, 25 k-points, spin-polarised): 31 s on 4 vCPUs (AMD EPYC).", "r²SCAN+rVV10 single point, 4 runs (12 atoms): from 9 s (96 k-points, light settings) to 21 s (240 k-points) on 16 vCPUs (AMD EPYC), summing to 58 s.", "r²SCAN+rVV10 relaxation (12 atoms, 96 k-points, 6 steps): 31 s on 16 vCPUs (AMD EPYC).", "r²SCAN+rVV10 single point with band energies (12 atoms, 135 k-points, bands at 182 k-points): 30 s on 16 vCPUs (AMD EPYC).", "r²SCAN+rVV10 single point with density of states (12 atoms, 64 k-points, 512-point k-mesh for the density of states): 21 s on 16 vCPUs (AMD EPYC).", "r²SCAN+rVV10+SOC single point with density of states (12 atoms, 64 k-points, 512-point k-mesh for the density of states): 97 s on 16 vCPUs (AMD EPYC).", "Together these used 66 vCPU-minutes."]}}